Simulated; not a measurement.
{"formula": "Na2O2", "space_group": "P-62m", "property": "relaxed structure and ground state", "method": {"name": "r²SCAN", "program": "dft", "in_general": "The crystal is relaxed with density functional theory in a plane-wave PAW code, using r²SCAN, a meta-GGA functional, with spin. DFT starts from a learned potential's guess (PET-MAD or PET-OMat) where that lies near the starting structure, and from the starting structure too where the guess goes far. A few collinear magnetic orders are tried wherever a moment survives, and the relaxation keeps the starting symmetry unless such an order lowers it. All this is at 0 K, for perfectly ordered crystals, without zero-point energy, spin–orbit coupling, a Hubbard U or long-range dispersion forces."}, "notes": ["Its formula, as written here, counts as 2 formula units."], "structure": {"cell": {"a": 6.156, "c": 4.435}, "sites": [["Na", "3f", 0.2999, 0, 0], ["Na", "3g", 0.6343, 0, 0.5], ["O", "2e", 0, 0, 0.3289], ["O", "4h", "1/3", "2/3", 0.1732]], "relaxed_in": "r²SCAN", "starting_structure": "a measured one from the Crystallography Open Database", "before_relaxation": {"space_group": "P-62m", "cell": {"a": 6.22, "c": 4.47}, "sites": [["Na", "3f", 0.276, 0, 0], ["Na", "3g", 0.634, 0, 0.5], ["O", "2e", 0, 0, 0.333], ["O", "4h", "1/3", "2/3", 0.167]]}}, "values": {"volume_Å3_per_atom": 12.13, "density_g_per_cm3": 2.67, "formation_energy_eV_per_atom": -1.197, "cohesive_energy_eV_per_atom": 3.16, "band_gap_eV": 2.5, "least_direct_gap_eV": 2.94, "magnetic_order": "none"}, "measured": ["Measured at an unlisted temperature: a = 6.220 Å and c = 4.470 Å (Tallman et al., Journal of the American Chemical Society 79, 2979, 1957; COD 4124685). The relaxed volume is 2.8% smaller. In the measured cell, the relaxed fractional coordinates put every atom within 0.15 Å of its measured place. One O atom's nearest O in the measured crystal lies at 1.49 Å, and in the relaxed one those two lie 1.54 Å apart. Either the calculation or the measurement may be at fault, since published coordinates are often much less sure than the cell."], "notes_on_the_results": {"notes": ["Relaxed Na₂O₂ (its formula unit is taken as NaO): space group P-62m, 12 atoms in the primitive cell, 12.13 Å³ per atom, 2.67 g/cm³", "Neighbours: Na1 has 6 O (4 at 2.29 and 2 at 2.35 Å). Na2 has 6 O (2 at 2.38 and 4 at 2.44 Å). O1 has 1 O at 1.52 Å and 6 Na (3 at 2.35 and 3 at 2.38 Å). O2 has 1 O at 1.54 Å and 6 Na (3 at 2.29 and 3 at 2.44 Å). The shortest Na–Na distance is 3.03 Å.", "DFT ends in this structure both from the starting structure and from a learned potential's guess.", "Formation energy: −1.197 eV per atom, from bcc Na (space group Im-3m) and O₂ molecules.", "Cohesive energy: 3.16 eV per atom, from free atoms. The elements' own are Na 1.08, O 2.84.", "Magnetism: no moments survive from a start with parallel spins.", "Band gap (r²SCAN): 2.50 eV, indirect, from Γ to A. The least direct gap is 2.94 eV, at A."]}, "run_times": {"this_calculation": ["r²SCAN single point, 3 runs (12 atoms): from 7 s (324 k-points) to 10 s (80 k-points, spin-polarised) on 4 vCPUs, summing to 27 s.", "r²SCAN relaxation, 2 runs (12 atoms, 80 k-points): 6 s (5 steps) and 13 s (7 steps) on 4 vCPUs.", "r²SCAN single point with band energies, 2 runs (12 atoms, 80 k-points): 5 s (bands at 6 k-points) and 8 s (bands at 69 k-points) on 4 vCPUs (AMD EPYC).", "Together these used 3.9 vCPU-minutes."]}}